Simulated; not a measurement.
{"formula": "V12Al3C8", "space_group": "P6_3/mcm", "property": "dilute substitutional solute", "of": {"solute": "Si"}, "method": {"name": "r²SCAN supercell, relaxed in a fixed cell and corrected for its strain", "program": "dft", "known_error": "In pure non-magnetic metals, plain r²SCAN missed 22 measured heats of solution by 0.13 eV on average and up to 0.5, 32 changes of volume by 0.6 Å³ and up to 3.8, with transition metals' the worst, and 18 bindings with a vacancy by 0.07 eV and up to 0.2, and all three heats at saturation were 0.3 to 0.7 eV too high; no compound was checked."}, "notes": ["One atom of Si took the place of one of Al or V or C in a supercell of 138 atoms that repeats every 8.7 Å, and the atoms were relaxed in the fixed cell. Each of six unlike sites was calculated.", "An element's sites are numbered in the order in which the structure lists them."], "structure": {"cell": {"a": 5.035, "c": 22.597}, "sites": [["V", "4e", 0, 0, 0.1527], ["V", "8h", "1/3", "2/3", 0.1561], ["V", "12k", 0.3551, 0, 0.0545], ["Al", "6g", 0.3289, 0, 0.25], ["C", "4d", "1/3", "2/3", 0], ["C", "12k", 0.3332, 0, 0.6065]], "relaxed_in": "r²SCAN", "starting_structure": "a calculated one from the Materials Project"}, "values": {"replaces": "Al", "heat_of_solution_from_its_element_eV": -0.63, "chemical_potential_of_the_replaced_atom_for_that_heat_from_its_element_eV": -0.76, "heat_of_solution_at_saturation_eV": 0.19, "change_of_volume_Å3_per_solute_atom": -2.8}, "ground_state": {"method": "r²SCAN", "program": "dft", "energy_above_hull_meV_per_atom": 0, "magnetic_order": "none"}, "notes_on_the_results": {"notes": ["Its heat of solution on Al is −0.63 eV, counted from Si (space group Fd-3m), so dissolving it gives off heat. That is for the growth of the host that favours the solute most, with a chemical potential, counted from the element at 0 K, of −0.76 eV for Al, in equilibrium with solid V₆C₅ from the Materials Project and solid V₂C from the Materials Project. The heat would be 2.13 eV on V1, 2.22 eV on V2, 2.70 eV on V3, 2.78 eV on C2 and 3.00 eV on C1, in the growth that favours each. So those differences needn't be site preferences. The Si prefers the site of Al to that of V1 by 3.47 eV where the host is grown poorest in Al, the site of Al to that of V1 by 2.19 eV where it is poorest in V, and the site of Al to that of C2 by 3.33 eV where it is poorest in C. At saturation the heat on Al is 0.19 eV, with chemical potentials, counted from the elements at 0 K, of −0.29 eV for Si and −0.23 eV for Al, in equilibrium with solid V₆C₅ from the Materials Project, solid SiC from the Materials Project and solid V₁₀Si₆C (structure by analogy). That heat depends on how stable solid V₁₀Si₆C really is, for which only a predicted structure was used. The higher the heat at saturation, the less dissolves.", "With the Si on Al, relaxing moves the nearest atoms: 6 V by 0.04 Å inwards; 6 Al by 0.01 Å outwards. The Si stays on the site, and as nearest neighbours has 6 V at 2.66 to 2.72 Å and 6 Al at 2.88 to 2.94 Å. By the cell's stress and the host's bulk modulus, each atom of Si would shrink the crystal by 2.8 Å³, or 26% of a mean atom's volume. This state has no moments, and no run started with one on the solute.", "On V1 the Si would change the volume by −0.4 Å³, and has 3 C at 1.93 Å. On V2 it would change the volume by +0.3 Å³, and has 3 C at 1.98 Å. On V3 it would change the volume by −1.2 Å³, and has 5 C at 1.92 to 2.05 Å. On C2 it would change the volume by +10.2 Å³, and has 6 V at 2.16 to 2.28 Å.", "No site between the atoms was calculated. Each cell was relaxed again after the Si had been pushed 0.3 Å off its place, so that no symmetry could hold it. That gained no more than 0.02 eV. A lower form may still have been missed. Zero-point motion and the entropy of vibrations are left out."]}, "run_times": {"this_property": ["Choice of a supercell, 2 runs: 1 to 2 s each on 16 vCPUs (AMD EPYC).", "r²SCAN single point (46 atoms, 441 k-points): 70 s on 4 vCPUs (AMD EPYC 9R45).", "r²SCAN single point, 14 runs: from 18 s (46 atoms, 441 k-points) to 8.4 min (138 atoms, 147 k-points) on 16 vCPUs, summing to 48 min.", "r²SCAN relaxation in a fixed cell, 18 runs (138 atoms, 18 k-points): from 69 s (4 steps) to 5.1 min (6 steps) on 16 vCPUs, summing to 46 min.", "Together these used 25 vCPU-hours.", "Its runs, timed or not, include those on the perfect crystal, but not any shared ones behind its elements' energies and its competing phases."]}}